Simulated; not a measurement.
{"material": "amorphous Mg₀.₆Ti₀.₄O₁.₄ on Si", "family": "amorphous insulators on silicon, germanium and other cubic channels", "design": {"channel": "Si", "host": "Mg", "guest": "Ti", "share": 0.4, "nitrogen": 0}, "what": "one periodic stack of amorphous Mg₀.₆Ti₀.₄O₁.₄ and Si(001), with two interfaces", "formula": "Mg33Ti22O93Si88", "method": "A stack is periodic, with two abrupt interfaces on Si(001), and has no native oxide, interlayer, hydrogen or fixed charge. The insulator has just enough extra anions to take the electrons of the faces' cut bonds. The insulator was melted and quenched between the faces by the learned potential PET-MAD, with every mass set to 25 u, under restraints that keep the channel whole, its back bonds free of anions, the anions apart and the film unpolarised. Then r²SCAN relaxed it for up to about eight steps at one k-point, with the channel's inner planes held, and lined up the two sides by the potentials at their atoms. The insulator's edges are medians over 6 cells of the glass alone, which PET-MAD quenched and r²SCAN relaxed. They are from PBE0 with 1/ε∞ of exact exchange, in one snapshot of PET-MAD's zero-point and 300 K vibrations. The channel's edges are HSE06's at r²SCAN's lattice, with the valence edge raised as spin–orbit coupling raises r²SCAN's. The code is our DFT code, but for the channel's lattice and spin–orbit shift and the glass's ε∞, which are VASP's.", "check_against_measurements": {"summary": "This method failed its check, against internal photoemission from one group on 12 channels and photoemission from seven groups on silicon. Between channels, a change in the insulator's conduction edge over the channel's valence edge was 0.68 eV off (root mean square), where 0.5 was allowed and predicting no change gives 0.70. A change of insulator was 0.69 eV off for electrons, against 0.64, and 0.87 for holes, against 0.92. Without silica, both were about twice as far off as predicting no change. Against internal photoemission, the conduction edges of insulators other than silica lay 0.5 eV too low on silicon, on average, and 0.5 eV too high on germanium. Barriers for holes were 0.7 eV too high on average, and Al₂O₃'s and HfO₂'s on silicon 0.9 to 2.3 eV too high. Nine of the alloy channels weren't compared, SiGe among them. The channel's gap, which the barrier for electrons subtracts, is unchecked, as are the density, the permittivity and the bonds.", "properties": {}}, "caveats": ["The potential feels no long-range field, and it sets where the ions near the interface end up, and so the interface's dipole. Melting eight pairs again in r²SCAN moved their mean barriers by up to 0.7 eV, and the standard errors leave that out.", "A stack has a gap if r²SCAN gives it over 0.3 eV at its one k-point. The others are averaged in, and the mean is unsound if they are the majority.", "By our own rule, a cell is partly crystallised if its cations' strongest Bragg peak is over half a perfect crystal's. Glassy ones have 0.15 to 0.4 of it, and some lie between.", "The hybrid's gaps of these glasses can miss those of real films by about 2 eV either way. Silica's is 9.9 eV against a measured 8.9 (Afanas'ev and Stesmans, 2000)."], "against_photoemission": "This very pair wasn't compared. In the check's MgO on Si, the insulator's conduction edge over the channel's valence edge is 0.80 eV below one group's measured value, and the barrier for holes is 0.31 eV above what follows from that group's gap of the insulator. This design may miss by another amount.", "this_stack": {"electron_barrier_ev": 1.204, "hole_barrier_ev": 3.533, "r2scan_gap_at_one_k_point_ev": 0.894}, "mean_of_all_stacks": {"electron_barrier_ev": 1.045, "hole_barrier_ev": 3.691, "percent_with_a_gap": 90.0}, "partly_crystallised": false, "strongest_bragg_peak_of_the_cations": 0.269, "mean_atom_of_the_channel_faces": {"bonds_to_insulator_anions": 2.0, "bonds_to_insulator_cations": 0.062, "bonds_along_the_face": 0.0, "share_with_under_four_bonds": 0.0}, "largest_force_left_ev_angstrom": 0.074, "quench_ps": 14.4, "structure_from_learned_potential": {"lattice_angstrom": [[10.88, 0.0, 0.0], [0.0, 10.88, 0.0], [0.0, 0.0, 31.44]], "sites_fractional": [["Si", 0.0204, 0.0317, 0.4364], ["Si", 0.2362, 0.2325, 0.4325], ["Si", 0.9801, 0.4864, 0.4351], ["Si", 0.2705, 0.7798, 0.4333], ["Si", 0.4871, 0.9756, 0.4279], ["Si", 0.7734, 0.2597, 0.4347], ["Si", 0.5227, 0.5288, 0.4332], ["Si", 0.7247, 0.7402, 0.4339], ["Si", 0.1268, 0.38, 0.3919], ["Si", 0.3727, 0.1213, 0.3881], ["Si", 0.1257, 0.8851, 0.3916], ["Si", 0.3761, 0.6321, 0.3906], ["Si", 0.6246, 0.3726, 0.3937], ["Si", 0.8796, 0.1263, 0.3891], ["Si", 0.6249, 0.8704, 0.3857], ["Si", 0.876, 0.6327, 0.393], ["Si", 0.0032, 0.2543, 0.3464], ["Si", 0.248, 0.0001, 0.345], ["Si", 0.0022, 0.7541, 0.3485], ["Si", 0.2523, 0.5025, 0.3478], ["Si", 0.501, 0.2511, 0.3477], ["Si", 0.7528, 0.0014, 0.3463], ["Si", 0.4986, 0.7475, 0.3442], ["Si", 0.7508, 0.5009, 0.3486], ["Si", 0.125, 0.125, 0.3028], ["Si", 0.375, 0.375, 0.3028], ["Si", 0.125, 0.625, 0.3028], ["Si", 0.375, 0.875, 0.3028], ["Si", 0.625, 0.125, 0.3028], ["Si", 0.875, 0.375, 0.3028], ["Si", 0.625, 0.625, 0.3028], ["Si", 0.875, 0.875, 0.3028], ["Si", 0.0, 0.0, 0.2595], ["Si", 0.25, 0.25, 0.2595], ["Si", 0.0, 0.5, 0.2595], ["Si", 0.25, 0.75, 0.2595], ["Si", 0.5, 0.0, 0.2595], ["Si", 0.75, 0.25, 0.2595], ["Si", 0.5, 0.5, 0.2595], ["Si", 0.75, 0.75, 0.2595], ["Si", 0.125, 0.375, 0.2163], ["Si", 0.375, 0.125, 0.2163], ["Si", 0.125, 0.875, 0.2163], ["Si", 0.375, 0.625, 0.2163], ["Si", 0.625, 0.375, 0.2163], ["Si", 0.875, 0.125, 0.2163], ["Si", 0.625, 0.875, 0.2163], ["Si", 0.875, 0.625, 0.2163], ["Si", 0.0, 0.25, 0.173], ["Si", 0.25, 0.0, 0.173], ["Si", 0.0, 0.75, 0.173], ["Si", 0.25, 0.5, 0.173], ["Si", 0.5, 0.25, 0.173], ["Si", 0.75, 0.0, 0.173], ["Si", 0.5, 0.75, 0.173], ["Si", 0.75, 0.5, 0.173], ["Si", 0.125, 0.125, 0.1298], ["Si", 0.375, 0.375, 0.1298], ["Si", 0.125, 0.625, 0.1298], ["Si", 0.375, 0.875, 0.1298], ["Si", 0.625, 0.125, 0.1298], ["Si", 0.875, 0.375, 0.1298], ["Si", 0.625, 0.625, 0.1298], ["Si", 0.875, 0.875, 0.1298], ["Si", 0.0011, 0.9982, 0.0848], ["Si", 0.2521, 0.2475, 0.0847], ["Si", 0.0071, 0.4907, 0.0863], ["Si", 0.2479, 0.7496, 0.0859], ["Si", 0.5054, 0.9979, 0.0855], ["Si", 0.754, 0.2482, 0.0879], ["Si", 0.4996, 0.5016, 0.0855], ["Si", 0.7478, 0.7516, 0.0847], ["Si", 0.1262, 0.3623, 0.0377], ["Si", 0.3843, 0.127, 0.0426], ["Si", 0.126, 0.8742, 0.0403], ["Si", 0.3727, 0.6258, 0.0414], ["Si", 0.6331, 0.3757, 0.046], ["Si", 0.8754, 0.1257, 0.0425], ["Si", 0.6271, 0.8771, 0.0377], ["Si", 0.8766, 0.6164, 0.0468], ["Si", 0.9779, 0.2547, 0.9923], ["Si", 0.276, 0.9863, 0.0001], ["Si", 0.0088, 0.7212, 0.0024], ["Si", 0.228, 0.5163, 0.9983], ["Si", 0.5266, 0.2455, 0.0006], ["Si", 0.7298, 0.0365, 0.9966], ["Si", 0.4749, 0.7702, 0.9967], ["Si", 0.7788, 0.4732, 0.0023], ["O", 0.4819, 0.3973, 0.8748], ["Ti", 0.682, 0.0604, 0.8222], ["Mg", 0.3907, 0.6587, 0.5676], ["O", 0.6205, 0.1353, 0.9861], ["Mg", 0.1248, 0.6119, 0.923], ["O", 0.8923, 0.0037, 0.6334], ["O", 0.6375, 0.6218, 0.4467], ["O", 0.9407, 0.7367, 0.9562], ["O", 0.3664, 0.056, 0.5422], ["O", 0.7143, 0.8391, 0.6309], ["O", 0.0257, 0.5817, 0.5811], ["O", 0.0669, 0.7202, 0.7446], ["Mg", 0.173, 0.6658, 0.7953], ["O", 0.2031, 0.1087, 0.7052], ["O", 0.1085, 0.0015, 0.784], ["O", 0.0689, 0.4964, 0.6845], ["O", 0.7537, 0.2376, 0.6791], ["O", 0.172, 0.8799, 0.6403], ["Mg", 0.0147, 0.9476, 0.5371], ["O", 0.8101, 0.0576, 0.8622], ["Mg", 0.5825, 0.9215, 0.6684], ["O", 0.7495, 0.1367, 0.7787], ["O", 0.9629, 0.7453, 0.6496], ["O", 0.4745, 0.496, 0.4808], ["O", 0.9519, 0.2305, 0.7412], ["O", 0.2243, 0.7485, 0.9018], ["Mg", 0.1441, 0.4344, 0.5766], ["Mg", 0.3748, 0.0463, 0.7193], ["O", 0.3513, 0.6488, 0.6888], ["O", 0.4953, 0.3301, 0.9595], ["Ti", 0.7387, 0.5129, 0.7708], ["Ti", 0.2285, 0.5142, 0.6734], ["O", 0.5884, 0.2686, 0.5976], ["O", 0.0546, 0.7891, 0.8261], ["Ti", 0.7017, 0.7825, 0.538], ["O", 0.1865, 0.2289, 0.7848], ["O", 0.021, 0.9342, 0.8935], ["Mg", 0.4262, 0.3559, 0.6105], ["Ti", 0.0851, 0.7364, 0.6086], ["Mg", 0.8808, 0.8819, 0.9284], ["O", 0.8224, 0.4774, 0.7214], ["Ti", 0.4411, 0.622, 0.7381], ["O", 0.7435, 0.8144, 0.4792], ["Mg", 0.629, 0.4283, 0.9171], ["Mg", 0.687, 0.4599, 0.678], ["O", 0.4107, 0.9029, 0.6841], ["O", 0.992, 0.1994, 0.9422], ["Mg", 0.9312, 0.3416, 0.6854], ["O", 0.1987, 0.7248, 0.4722], ["O", 0.5006, 0.7696, 0.7566], ["Mg", 0.2141, 0.2545, 0.6653], ["Mg", 0.7478, 0.0133, 0.4941], ["O", 0.8877, 0.4729, 0.8024], ["Ti", 0.0945, 0.1392, 0.7492], ["O", 0.3242, 0.5757, 0.7729], ["Ti", 0.3188, 0.8026, 0.6503], ["Mg", 0.9033, 0.3573, 0.5073], ["Ti", 0.9969, 0.4487, 0.845], ["O", 0.3193, 0.1652, 0.6233], ["O", 0.9487, 0.9935, 0.4796], ["O", 0.2184, 0.067, 0.9634], ["Mg", 0.2612, 0.0814, 0.8127], ["O", 0.5014, 0.1631, 0.7014], ["O", 0.7296, 0.5275, 0.958], ["O", 0.5036, 0.7676, 0.8577], ["O", 0.0963, 0.7966, 0.5553], ["O", 0.0057, 0.5147, 0.4851], ["O", 0.557, 0.1589, 0.8401], ["Mg", 0.1078, 0.6448, 0.5159], ["O", 0.8205, 0.4705, 0.6336], ["Ti", 0.6037, 0.2048, 0.6566], ["Ti", 0.0097, 0.8702, 0.7619], ["O", 0.6357, 0.9457, 0.5476], ["Ti", 0.5349, 0.3205, 0.8265], ["Mg", 0.8301, 0.6216, 0.9169], ["Mg", 0.9061, 0.89, 0.8458], ["Mg", 0.8518, 0.2816, 0.7935], ["Mg", 0.4027, 0.7643, 0.9089], ["O", 0.4609, 0.4826, 0.5652], ["O", 0.9466, 0.2794, 0.8534], ["O", 0.7165, 0.9492, 0.7076], ["Mg", 0.4389, 0.1478, 0.4944], ["O", 0.8782, 0.3707, 0.4441], ["O", 0.2884, 0.3913, 0.7108], ["O", 0.1277, 0.1356, 0.4491], ["O", 0.766, 0.2054, 0.4837], ["O", 0.9824, 0.5418, 0.8928], ["O", 0.2721, 0.3036, 0.5539], ["O", 0.9734, 0.9712, 0.7134], ["Mg", 0.0663, 0.0281, 0.6603], ["O", 0.1194, 0.6225, 0.9872], ["O", 0.0914, 0.089, 0.5687], ["O", 0.8074, 0.7322, 0.7121], ["O", 0.2518, 0.4102, 0.6289], ["O", 0.3202, 0.2813, 0.4718], ["O", 0.2894, 0.8073, 0.8192], ["O", 0.3955, 0.0039, 0.7811], ["Mg", 0.8146, 0.0985, 0.7208], ["Mg", 0.959, 0.1951, 0.5956], ["O", 0.7063, 0.6643, 0.7956], ["Mg", 0.4837, 0.9695, 0.5793], ["O", 0.2326, 0.0186, 0.8688], ["O", 0.3819, 0.8787, 0.4459], ["O", 0.0374, 0.2216, 0.6515], ["Mg", 0.4665, 0.3374, 0.7219], ["O", 0.1408, 0.4879, 0.8206], ["O", 0.6011, 0.0489, 0.6251], ["Ti", 0.1664, 0.8605, 0.863], ["O", 0.8623, 0.8863, 0.7863], ["Ti", 0.8595, 0.1917, 0.8975], ["O", 0.7925, 0.146, 0.5681], ["O", 0.7498, 0.4119, 0.5396], ["O", 0.3717, 0.8778, 0.9813], ["Mg", 0.6111, 0.5354, 0.5305], ["O", 0.6781, 0.3756, 0.7989], ["O", 0.2514, 0.535, 0.5324], ["O", 0.8005, 0.0169, 0.9521], ["O", 0.6243, 0.9077, 0.8095], ["O", 0.9748, 0.358, 0.5647], ["O", 0.5623, 0.0427, 0.4659], ["O", 0.74, 0.2868, 0.9054], ["O", 0.8483, 0.8939, 0.5556], ["O", 0.4259, 0.3272, 0.7847], ["O", 0.2517, 0.4846, 0.9471], ["O", 0.2304, 0.6531, 0.6227], ["Ti", 0.2533, 0.1417, 0.572], ["O", 0.4113, 0.8142, 0.6026], ["Ti", 0.3647, 0.4164, 0.5198], ["Ti", 0.4449, 0.8575, 0.8033], ["O", 0.7773, 0.6359, 0.5563], ["O", 0.682, 0.5712, 0.8782], ["O", 0.5758, 0.5144, 0.7326], ["Mg", 0.9539, 0.6264, 0.7038], ["Mg", 0.372, 0.3815, 0.922], ["Ti", 0.7645, 0.9892, 0.5952], ["Ti", 0.6683, 0.2627, 0.5483], ["Ti", 0.8703, 0.5059, 0.582], ["Mg", 0.711, 0.8235, 0.7574], ["O", 0.5304, 0.2802, 0.5179], ["O", 0.5334, 0.372, 0.6635], ["O", 0.5089, 0.7068, 0.9524], ["O", 0.7956, 0.7857, 0.8822], ["Mg", 0.2571, 0.3989, 0.7785], ["O", 0.8819, 0.3698, 0.9878], ["Ti", 0.8338, 0.8513, 0.672], ["Mg", 0.1185, 0.0721, 0.9159], ["Ti", 0.6649, 0.7113, 0.8522], ["O", 0.5533, 0.7084, 0.5372]]}, "structure_after_r2scan": {"lattice_angstrom": [[10.88, 0.0, 0.0], [0.0, 10.88, 0.0], [0.0, 0.0, 31.44]], "sites_fractional": [["Si", 0.016, 0.0319, 0.4363], ["Si", 0.2314, 0.2306, 0.432], ["Si", 0.9777, 0.4842, 0.4344], ["Si", 0.2706, 0.7803, 0.4339], ["Si", 0.4865, 0.9742, 0.4281], ["Si", 0.7691, 0.2604, 0.4338], ["Si", 0.5195, 0.5277, 0.4323], ["Si", 0.7222, 0.7362, 0.433], ["Si", 0.125, 0.3792, 0.3916], ["Si", 0.371, 0.1207, 0.3887], ["Si", 0.1236, 0.884, 0.3928], ["Si", 0.3735, 0.6324, 0.3908], ["Si", 0.6211, 0.3723, 0.3932], ["Si", 0.8761, 0.1259, 0.389], ["Si", 0.6235, 0.8694, 0.3856], ["Si", 0.8752, 0.6316, 0.3928], ["Si", 0.0017, 0.2531, 0.3462], ["Si", 0.2464, 0.9986, 0.3454], ["Si", 0.0021, 0.7538, 0.3483], ["Si", 0.2516, 0.5018, 0.3474], ["Si", 0.4989, 0.2494, 0.3473], ["Si", 0.7516, 1.0, 0.3459], ["Si", 0.497, 0.7462, 0.3441], ["Si", 0.7496, 0.5, 0.3483], ["Si", 0.125, 0.125, 0.3028], ["Si", 0.375, 0.375, 0.3028], ["Si", 0.125, 0.625, 0.3028], ["Si", 0.375, 0.875, 0.3028], ["Si", 0.625, 0.125, 0.3028], ["Si", 0.875, 0.375, 0.3028], ["Si", 0.625, 0.625, 0.3028], ["Si", 0.875, 0.875, 0.3028], ["Si", 0.0, 0.0, 0.2595], ["Si", 0.25, 0.25, 0.2595], ["Si", 0.0, 0.5, 0.2595], ["Si", 0.25, 0.75, 0.2595], ["Si", 0.5, 0.0, 0.2595], ["Si", 0.75, 0.25, 0.2595], ["Si", 0.5, 0.5, 0.2595], ["Si", 0.75, 0.75, 0.2595], ["Si", 0.125, 0.375, 0.2163], ["Si", 0.375, 0.125, 0.2163], ["Si", 0.125, 0.875, 0.2163], ["Si", 0.375, 0.625, 0.2163], ["Si", 0.625, 0.375, 0.2163], ["Si", 0.875, 0.125, 0.2163], ["Si", 0.625, 0.875, 0.2163], ["Si", 0.875, 0.625, 0.2163], ["Si", 0.0, 0.25, 0.173], ["Si", 0.25, 0.0, 0.173], ["Si", 0.0, 0.75, 0.173], ["Si", 0.25, 0.5, 0.173], ["Si", 0.5, 0.25, 0.173], ["Si", 0.75, 0.0, 0.173], ["Si", 0.5, 0.75, 0.173], ["Si", 0.75, 0.5, 0.173], ["Si", 0.125, 0.125, 0.1298], ["Si", 0.375, 0.375, 0.1298], ["Si", 0.125, 0.625, 0.1298], ["Si", 0.375, 0.875, 0.1298], ["Si", 0.625, 0.125, 0.1298], ["Si", 0.875, 0.375, 0.1298], ["Si", 0.625, 0.625, 0.1298], ["Si", 0.875, 0.875, 0.1298], ["Si", 0.0003, 0.9993, 0.0851], ["Si", 0.2515, 0.2475, 0.0849], ["Si", 0.0058, 0.4914, 0.0863], ["Si", 0.2469, 0.7496, 0.0857], ["Si", 0.5041, 0.9988, 0.0858], ["Si", 0.7534, 0.2494, 0.088], ["Si", 0.4988, 0.5024, 0.0859], ["Si", 0.7461, 0.7528, 0.0853], ["Si", 0.1246, 0.3618, 0.0379], ["Si", 0.3825, 0.1273, 0.0428], ["Si", 0.1238, 0.8757, 0.0404], ["Si", 0.3722, 0.6253, 0.0413], ["Si", 0.6307, 0.3765, 0.0462], ["Si", 0.8738, 0.1257, 0.0428], ["Si", 0.6244, 0.8767, 0.0382], ["Si", 0.8732, 0.6175, 0.0474], ["Si", 0.9733, 0.257, 0.9932], ["Si", 0.2746, 0.9866, 0.0006], ["Si", 0.0067, 0.7217, 0.0037], ["Si", 0.2255, 0.5171, 0.9992], ["Si", 0.5252, 0.245, 0.0014], ["Si", 0.7265, 0.0359, 0.9983], ["Si", 0.4728, 0.77, 0.9972], ["Si", 0.7762, 0.4746, 0.0031], ["O", 0.4741, 0.4013, 0.8753], ["Ti", 0.6767, 0.0686, 0.823], ["Mg", 0.3853, 0.6592, 0.5583], ["O", 0.6194, 0.1361, 0.9866], ["Mg", 0.1162, 0.6174, 0.9246], ["O", 0.8821, 0.006, 0.6336], ["O", 0.6348, 0.6189, 0.4474], ["O", 0.9418, 0.7341, 0.9563], ["O", 0.3579, 0.056, 0.5425], ["O", 0.7053, 0.8427, 0.6341], ["O", 0.0146, 0.5786, 0.5824], ["O", 0.0614, 0.7253, 0.7449], ["Mg", 0.1665, 0.6718, 0.795], ["O", 0.1912, 0.1091, 0.7037], ["O", 0.0963, 0.0045, 0.7819], ["O", 0.058, 0.4964, 0.6862], ["O", 0.7365, 0.2425, 0.6803], ["O", 0.1596, 0.8814, 0.6387], ["Mg", 0.0073, 0.9456, 0.5372], ["O", 0.8054, 0.0652, 0.863], ["Mg", 0.5722, 0.9244, 0.6697], ["O", 0.7422, 0.1469, 0.7795], ["O", 0.9469, 0.7466, 0.6504], ["O", 0.4678, 0.4925, 0.4798], ["O", 0.9421, 0.2363, 0.74], ["O", 0.2185, 0.7508, 0.9021], ["Mg", 0.1358, 0.4352, 0.5758], ["Mg", 0.3599, 0.0414, 0.7171], ["O", 0.3475, 0.6462, 0.6867], ["O", 0.4922, 0.329, 0.9599], ["Ti", 0.726, 0.5228, 0.7704], ["Ti", 0.2172, 0.5158, 0.6733], ["O", 0.5828, 0.271, 0.5983], ["O", 0.0469, 0.7944, 0.8261], ["Ti", 0.6975, 0.779, 0.5361], ["O", 0.1769, 0.2311, 0.7836], ["O", 0.0159, 0.936, 0.8945], ["Mg", 0.4171, 0.3574, 0.6099], ["Ti", 0.0667, 0.7365, 0.6089], ["Mg", 0.8789, 0.8806, 0.9299], ["O", 0.8113, 0.484, 0.7213], ["Ti", 0.4328, 0.6261, 0.7369], ["O", 0.7439, 0.8115, 0.4784], ["Mg", 0.6224, 0.4309, 0.9185], ["Mg", 0.6798, 0.4453, 0.6782], ["O", 0.398, 0.8997, 0.681], ["O", 0.9878, 0.2028, 0.9424], ["Mg", 0.9258, 0.3486, 0.6838], ["O", 0.2055, 0.7281, 0.4749], ["O", 0.491, 0.7746, 0.7561], ["Mg", 0.204, 0.2569, 0.6645], ["Mg", 0.7438, 0.0136, 0.4915], ["O", 0.8777, 0.4845, 0.8019], ["Ti", 0.084, 0.1435, 0.7478], ["O", 0.3154, 0.58, 0.7714], ["Ti", 0.305, 0.7986, 0.6473], ["Mg", 0.8967, 0.3562, 0.5067], ["Ti", 0.9882, 0.4572, 0.8438], ["O", 0.3117, 0.1716, 0.6226], ["O", 0.9436, 0.9936, 0.4799], ["O", 0.218, 0.0666, 0.9632], ["Mg", 0.2492, 0.0824, 0.8112], ["O", 0.4871, 0.1595, 0.7012], ["O", 0.7255, 0.529, 0.9588], ["O", 0.4962, 0.7733, 0.8581], ["O", 0.0855, 0.7927, 0.5552], ["O", 0.0039, 0.5131, 0.4847], ["O", 0.5526, 0.1676, 0.8408], ["Mg", 0.1043, 0.6448, 0.5146], ["O", 0.8152, 0.4606, 0.6342], ["Ti", 0.5888, 0.2029, 0.6564], ["Ti", 0.9952, 0.8726, 0.761], ["O", 0.6278, 0.9372, 0.5486], ["Ti", 0.5261, 0.3277, 0.8266], ["Mg", 0.8242, 0.6227, 0.9173], ["Mg", 0.9001, 0.8958, 0.8471], ["Mg", 0.8435, 0.2931, 0.7922], ["Mg", 0.3971, 0.7654, 0.91], ["O", 0.4558, 0.4813, 0.5639], ["O", 0.9404, 0.288, 0.8517], ["O", 0.705, 0.9562, 0.7092], ["Mg", 0.4315, 0.1435, 0.4934], ["O", 0.8744, 0.3705, 0.4439], ["O", 0.2769, 0.3897, 0.7106], ["O", 0.123, 0.1353, 0.4497], ["O", 0.7594, 0.2061, 0.4831], ["O", 0.9771, 0.5465, 0.8923], ["O", 0.2602, 0.3043, 0.5533], ["O", 0.9596, 0.9737, 0.7121], ["Mg", 0.057, 0.0308, 0.6589], ["O", 0.1179, 0.6239, 0.9889], ["O", 0.0831, 0.0867, 0.57], ["O", 0.8118, 0.747, 0.7177], ["O", 0.2414, 0.413, 0.6287], ["O", 0.3134, 0.2791, 0.4723], ["O", 0.2818, 0.8109, 0.8191], ["O", 0.3826, 0.0053, 0.7794], ["Mg", 0.8017, 0.1074, 0.7213], ["Mg", 0.9478, 0.1933, 0.5951], ["O", 0.6945, 0.6726, 0.7965], ["Mg", 0.4724, 0.9622, 0.5784], ["O", 0.2233, 0.0225, 0.8676], ["O", 0.3821, 0.8784, 0.4469], ["O", 0.0275, 0.2243, 0.6506], ["Mg", 0.4516, 0.3338, 0.722], ["O", 0.1323, 0.4924, 0.819], ["O", 0.5868, 0.0475, 0.6247], ["Ti", 0.1597, 0.8627, 0.8632], ["O", 0.8524, 0.8978, 0.7883], ["Ti", 0.8581, 0.2001, 0.8968], ["O", 0.7815, 0.1405, 0.5673], ["O", 0.7421, 0.4079, 0.5393], ["O", 0.3696, 0.8777, 0.9816], ["Mg", 0.6065, 0.5326, 0.5292], ["O", 0.6688, 0.3846, 0.7989], ["O", 0.2471, 0.536, 0.533], ["O", 0.7957, 0.0113, 0.9541], ["O", 0.6126, 0.9187, 0.8097], ["O", 0.966, 0.3558, 0.5643], ["O", 0.5608, 0.0393, 0.4671], ["O", 0.7376, 0.2929, 0.9052], ["O", 0.8418, 0.8881, 0.5568], ["O", 0.4153, 0.3313, 0.7853], ["O", 0.2471, 0.4865, 0.9477], ["O", 0.2046, 0.6527, 0.6277], ["Ti", 0.2445, 0.1428, 0.5717], ["O", 0.3923, 0.8054, 0.5982], ["Ti", 0.3589, 0.4126, 0.5189], ["Ti", 0.4371, 0.8623, 0.8029], ["O", 0.7673, 0.6314, 0.5574], ["O", 0.6745, 0.5737, 0.879], ["O", 0.5669, 0.5181, 0.7332], ["Mg", 0.9453, 0.6299, 0.705], ["Mg", 0.3665, 0.3811, 0.9233], ["Ti", 0.7532, 0.9824, 0.5952], ["Ti", 0.6602, 0.2596, 0.5484], ["Ti", 0.8612, 0.501, 0.5823], ["Mg", 0.7023, 0.8336, 0.7595], ["O", 0.5197, 0.2757, 0.5191], ["O", 0.5193, 0.3695, 0.6642], ["O", 0.5067, 0.7072, 0.9525], ["O", 0.7896, 0.7886, 0.8829], ["Mg", 0.2467, 0.4029, 0.7771], ["O", 0.8797, 0.3731, 0.9876], ["Ti", 0.8277, 0.8613, 0.6748], ["Mg", 0.1141, 0.0726, 0.917], ["Ti", 0.6572, 0.7151, 0.8538], ["O", 0.549, 0.7054, 0.5333]]}, "definitions": "The barrier for holes is the channel's valence edge less the insulator's, and that for electrons is the insulator's conduction edge less the channel's. By our own rule, the glass's valence edge passes over one filled level for every 20 anions, which in oxides usually puts it 0.2 to 0.7 eV under the highest, and with nitrogen can put it further. Its conduction edge passes over up to as many empty levels that are spread over fewer than ten atoms.", "run_times": ["r²SCAN and HSE06 on the channel's crystal in our DFT code (8 atoms): 26 s on 16 vCPUs (Intel Xeon).", "melt, quench and vibrations of the glass with PET-MAD, 6 runs (120 atoms): 4,976 to 8,808 s each on 4 vCPUs (AMD EPYC).", "r²SCAN relaxation of the glass in our DFT code, 6 runs (120 atoms): 245 to 860 s each on 16 vCPUs (AMD EPYC, Intel Xeon).", "levels of the glass in our DFT code, once with HSE06 and twice with dielectric-dependent PBE0, 6 runs (120 atoms): 356 to 1,437 s each on 16 vCPUs (AMD EPYC, Intel Xeon).", "melt and quench of the insulator on the channel with PET-MAD, 10 runs (236 atoms): 998 to 1,651 s each on 16 vCPUs (AMD EPYC, Intel Xeon).", "r²SCAN relaxation of the stack in our DFT code, 10 runs (236 atoms): 162 to 454 s each on 16 vCPUs (Intel Xeon)."]}